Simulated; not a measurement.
{"formula": "Ti3B4", "space_group": "Immm", "property": "surface energy and work function", "of": {"face": "(0 0 1)", "termination": "Ti, with B at 0.73 Å beneath it as cut"}, "method": {"name": "r²SCAN on a slab", "program": "dft", "known_error": "In our r²SCAN tests, work functions were 0.2 eV too low on average and up to 0.7 (37 faces of 16 crystals), and five elements' mean surface energies within 21% of measurement; compounds' are untested."}, "notes": ["The surface stress is rough: in our test on one face of a metal, it went from 0.8 to 1.9 N/m with the mesh and the thickness.", "The cut breaks 40.5 Ti–Ti (2.85 Å) and 20.2 Ti–B (2.51 Å) bonds per nm², for the two new faces together.", "The slab is bare and stoichiometric. A learned potential (PET-OMat) chose its cut and starting positions, from which r²SCAN relaxed it. A reconstruction may have been missed, and no other thickness was tried."], "values": {"surface_energy_J_per_m2": 2.32, "work_function_eV": 3.66, "tensile_surface_stress_averaged_over_directions_N_per_m": 3.0, "outer_atoms_move_out_from_slab_middle_A": {"Ti": -0.08}}, "structure": {"cell": {"a": 3.032, "b": 3.258, "c": 13.72}, "sites": [["Ti", "2a", 0, 0, 0], ["Ti", "4j", 0.5, 0, 0.1852], ["B", "4i", 0, 0, 0.4356], ["B", "4j", 0.5, 0, 0.3682]], "relaxed_in": "r²SCAN", "starting_structure": "a calculated one from the Materials Project", "slab": {"atoms": 14, "thickness_A": 13.7, "surface_cell": {"a": 3.03, "b": 3.26, "gamma": 90.0}}}, "ground_state": {"method": "r²SCAN", "program": "dft", "energy_above_hull_meV_per_atom": 0, "magnetic_order": "none"}, "run_times": {"this_property": ["The learned potential PET-OMat, first guess at the structure, which DFT may not use (7 atoms): 14 s on 4 vCPUs (Intel Xeon).", "The learned potential PET-OMat, screening and relaxations of candidate slabs, 3 runs (at most 112 atoms): from 37 s (1 face) to 2.6 min (14 faces) on 16 vCPUs (AMD EPYC), summing to 3.9 min.", "r²SCAN relaxation in a fixed cell, 5 runs (cell with vacuum): from 29 s (14 atoms, 144 k-points, 5 steps) to 7.6 min (56 atoms, 30 k-points, 6 steps) on 16 vCPUs, summing to 18 min.", "r²SCAN single point, 10 runs: from 15 s (14 atoms, 306 k-points, cell with vacuum) to 3.9 min (56 atoms, 72 k-points, cell with vacuum) on 16 vCPUs, summing to 10 min.", "Together these used 8.6 vCPU-hours.", "These runs were for 5 cuts of its faces together."]}}